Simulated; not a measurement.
{"formula": "RbUTaS6", "space_group": "P312", "property": "spin–orbit splittings at the band edges", "method": {"name": "r²SCAN with spin–orbit coupling", "program": "dft", "known_error": "In our tests on 11 semiconductors with no atom heavier than tellurium, r²SCAN's split-off energies were typically 5% under the measured ones (in Carrier and Wei, arXiv:cond-mat/0403409), while its gaps are usually too narrow, and its spin splittings have had only one test against measurement (Sakano et al., arXiv:1205.3005)."}, "notes": ["The bands, and so the gap, were made self-consistent with spin–orbit coupling, with no atom moved.", "Coordinates of k are in the reciprocal axes of the conventional cell.", "The remaining notes are on the crystal's structure and ground state.", "The gap in r²SCAN+rVV10 is typically 20 to 30% too narrow, by our tests.", "With spin–orbit coupling a gap in r²SCAN+rVV10 is usually too narrow, so it needn't be nearer the real one than the gap without."], "structure": {"cell": {"a": 6.466, "c": 7.308}, "sites": [["Rb", "1a", 0, 0, 0], ["U", "1d", "1/3", "2/3", 0.5], ["Ta", "1f", "2/3", "1/3", 0.5], ["S", "6l", 0.3853, 0.0119, 0.3019]], "relaxed_in": "r²SCAN+rVV10", "starting_structure": "a calculated one from the Alexandria database"}, "values": {"r²SCAN_gap_without_the_coupling_eV": 1.24, "r²SCAN_gap_with_the_coupling_eV": 0.98, "valence_top_at": "K", "conduction_bottom_at": "near k = (0, 0, 0.17)", "valence_spin_splitting_meV": 130, "conduction_spin_splitting_meV": 15, "conduction_spin_splitting_coefficient_α_eV_Å": 0.06}, "ground_state": {"method": "r²SCAN+rVV10", "program": "dft", "energy_above_hull_meV_per_atom": 97, "magnetic_order": "none"}, "notes_on_the_results": {"notes": ["Without the coupling, neither edge is a threefold level that lies clear of the other bands, so no split-off energy is given.", "Spins at the valence edge: the band's two branches lie 131 meV apart, with their spins along [0 0 1]. The edge is a valley away from the k-points at which time reversal makes them meet, so it has no linear coefficient. Of such points the band comes nearest to the edge at Γ, 73 meV lower, near which its branches part by 2αk, with α of 0.36 eV Å across [0 0 1] and next to nothing along it.", "Spins at the conduction edge: the band's two branches lie 15 meV apart. The edge lies 0.143 Å⁻¹ from Γ, where time reversal makes them meet, and 4.3 meV lower than the band there. Near Γ they part by 2αk, with a linear coefficient α of 0.06 eV Å along [0 0 1] and next to nothing across it. The spins keep mostly to one axis, along [0 0 1]. Their component along it makes up 95% of their squared length, with each direction of k weighted by its splitting squared. But the spin–orbit field that splits the branches keeps less to one axis than the spins do, since they follow it more fully along some axes than along others. The field's share, which is the largest α² over the sum of α² along α's three principal axes, is 91%, and counts as the overall share. Rashba's pattern makes up 0% of the spins' squared length, with the same weights."]}, "run_times": {"this_property": ["r²SCAN single point, 2 runs (9 atoms): 16 s (4×4×4 k-mesh) and 21 s (180 k-points) on 4 vCPUs (Intel Xeon).", "r²SCAN single point with band energies, 3 runs (9 atoms, 4×4×4 k-mesh): from 23 s (bands at 24 k-points) to 25 s (bands at 30 k-points) on 4 vCPUs (Intel Xeon), summing to 73 s.", "r²SCAN+SOC single point with band energies (9 atoms, 4×4×4 k-mesh, with a search for the band edges over many further k-points): 37 s on 16 vCPUs (Intel Xeon).", "Together these used 17 vCPU-minutes."]}}